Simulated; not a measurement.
{"formula": "AgInAl4Se8", "space_group": "C2", "property": "large polarons", "method": {"name": "r²SCAN+rVV10, by Fröhlich's model and Feynman's solution of it, from the band masses, the Born charges and the vibrations at Γ, with the response to a field in r²SCAN", "program": "dft", "known_error": "In our tests on six simple semiconductors and halides, the electrons' coupling lay within 20% of the value that follows from measurements in five (listed by Devreese, arXiv:cond-mat/0004497) and was half of it in CuCl (whose measured phonon we took from memory), and holes, edges of d or f bands and compounds of Pb, Bi or Po weren't tested."}, "notes": ["Spin–orbit coupling is left out. Where an edge is made of the levels of In or Se, other than s levels, it can change that carrier's mass severalfold, and the other values change with the mass.", "Masses are in electron masses, at the polar phonons' energy from each band edge, and α is the Fröhlich coupling. The model leaves out short-range forces, which can trap a carrier whatever its α.", "Here k is in the reciprocal vectors of the cell that is given.", "The remaining notes are on the crystal's structure and ground state.", "r²SCAN+rVV10 puts Cu's and Ag's filled d levels too high, so such a compound's gap is typically 0.6 to 1.1 eV too narrow, and can close."], "caution": "Some of these results are doubtful; see the notes after them.", "structure": {"cell": {"a": 8.102, "b": 10.757, "c": 8.107, "beta": 90.42}, "sites": [["Ag", "2a", 0, 0, 0], ["In", "2b", 0, 0.5121, 0.5], ["Al", "2a", 0, 0.5201, 0], ["Al", "2b", 0, 0.9911, 0.5], ["Al", "4c", 0.2419, 0.7567, 0.243], ["Se", "4c", -0.0013, 0.3735, 0.7663], ["Se", "4c", 0.0105, 0.863, 0.734], ["Se", "4c", 0.227, 0.1411, 0.4978], ["Se", "4c", 0.2393, 0.6441, 0.9938]], "relaxed_in": "r²SCAN+rVV10", "starting_structure": "a calculated one from the Materials Project"}, "values": {"electron_frohlich_coupling": 0.575, "electron_polaron_binding_meV": 18, "electron_polaron_mass_m_e": 0.25, "hole_frohlich_coupling": null, "hole_polaron_binding_meV": null, "hole_polaron_mass_m_e": null, "mean_longitudinal_polar_phonon_meV": 30}, "ground_state": {"method": "r²SCAN+rVV10", "program": "dft", "energy_above_hull_meV_per_atom": 1, "magnetic_order": "none"}, "notes_on_the_results": {"notes": ["ε∞ is 6.01 and ε₀ is 8.83, and 1/ε∞ − 1/ε₀, as a mean over directions, is 0.0531. The longitudinal polar modes that screen most lie between 9 and 51 meV. One mean stands for them only roughly.", "Electrons, at Γ: the conductivity mass is 0.23, and α uses ⟨√m⟩² = 0.23. Summed over the polar modes, α is 0.58, and with a mean phonon of 30 meV the length √(ħ/2mω) is 23.2 Å. The polaron is bound by 17.6 meV, and its mass is 0.25.", "Holes, at Γ: the conductivity mass is 0.78, and α uses ⟨√m⟩² = 0.99. Summed over the polar modes, α is 1.19, and with a mean phonon of 30 meV the length √(ħ/2mω) is 11.2 Å. The polaron is bound by 36.6 meV, and its mass is 1.0. With the band's anisotropy, the coupling is taken to add to the polaron's mass as α = 1.56 would in a round band. By direction and band, the masses run from about 0.31 to 2.4 or more, so one mass stands for them only roughly. None of these numbers for the holes counts as a value, since in r²SCAN+rVV10 another valley at a point near k = (0.7, 0, −0.47), or a flat stretch of the band, lies within 0.05 eV of their edge, and the model leaves that out.", "With so narrow a calculated gap, ε∞ and a light band's mass can be far off, and the polarons' values with them."]}, "run_times": {"this_property": ["r²SCAN+rVV10 finite-difference Γ-point phonons with their ground state (14 atoms, 60 k-points): 2.5 min on 16 vCPUs (AMD EPYC).", "r²SCAN DFPT permittivity and Born charges with their ground state (14 atoms, 60 k-points, further k-points of its own for the field's response): 61 s on 16 vCPUs (AMD EPYC).", "r²SCAN+rVV10 single point with band energies, 4 runs (14 atoms, 30 k-points): from 6 s (bands at 39 k-points) to 29 s (bands at 105 k-points) on 16 vCPUs, summing to 71 s.", "Together these used 75 vCPU-minutes."]}}